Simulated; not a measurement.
{"step": "Pt(CH2CHCH2)(CH2CHCH)* → Pt(CH2CHCH2)* + CH2CHCH*", "face": "Pt(111)", "about": "Part of a network of reactions for the thermal atomic layer deposition of Pt on itself. The slab was cut from the crystal at rev-vdW-DF2's lattice (a = 3.954 Å), and is 6.8 Å thick, with its lowest 50% of atoms held. In rev-vdW-DF2's tests of this slab with Cl, CO and an adatom, a finer k-mesh than the energies' moved an energy of adsorption by up to 0.02 eV (1.5%), a wider cell (where the site was the same) by 0.03 eV (1.7%), and more held layers by 0.04 eV (2.7%), where the percentages are of those energies' mean size.", "method": "Plane-wave PAW DFT in our DFT code. rev-vdW-DF2 made the structures and vibrations, from starts that learned potentials proposed, and r²SCAN+rVV10, optB88-vdW and RPBE are single points on those structures. optB88-vdW is close kin to rev-vdW-DF2, so their agreement shows little, and RPBE has no dispersion, so it binds large fragments too weakly. A star marks what is adsorbed. Each fragment is alone in its cell on a clean face, where a film that grows is crowded and rough. Energies are electronic, with no zero-point energy unless they say so. The slab is Pt76, with its lowest 38 atoms held, in a cell of 1.29 nm² by 25 Å, with a dipole correction. Its k-mesh is 2×2 shifted for structures and 3×3 shifted for energies, which are extrapolated from a Gaussian smearing of 0.2 eV. Each energy had a search for lower electronic states. rev-vdW-DF2's also tested for a magnet, and the other methods have spin only where it found one. Wavenumbers are with the slab held still, so by the reduced mass the stretch of a bond to one of its atoms is too low, by up to about half where that atom is much the lighter. Reactants and products are each at their lowest found, and apart, from runs that aren't among those timed here. Atoms count as bonded within 1.22 times the sum of their covalent radii plus 0.1 Å, and hollows of different stacking aren't told apart.", "search": "The learned potential PET-MAD began 32 scans, and refined the lowest, which it also tried at 24 other places. Another learned potential climbed from 32 copies of the lowest tops. DFT tried 1 of the lowest paths, and a lower one may exist. Moves between sites and conformers are taken to be faster than the step. One calculator jumped between all these structures, which is the likely cause of any warning on its trajectory's energy.", "known_errors": ["Against 15 barriers of small molecules on Ru, Rh, Ir and NiAl, derived from measurements (three are those of functionals that match molecular beams, one of them RPBE), the mean absolute error was 0.41 eV (46% of the mean size) in rev-vdW-DF2, 0.50 (55%) in r²SCAN+rVV10, 0.35 (39%) in optB88-vdW and 0.16 (18%) in RPBE. On average rev-vdW-DF2 put the 7 from the gas 0.56 eV (77%) too low, the 5 splittings on the surface 0.29 eV (31%) too low and the 3 recombinations 0.28 eV (22%) too high. In rev-vdW-DF2, 29 differences between them of over 0.2 eV (0.87 on average) were 58% off, and 86% had the right sign. So rev-vdW-DF2 missed our pass mark (0.2 eV and 25%, with differences under 50% off and 85% right in sign). RPBE met it. Trends between faces are barely tested. No measured case had a halogen, a precursor or a large ligand, or was on Mo or a silicide.", "In all 26 whole reactions that were checked against tabulated enthalpies (of metal halides, carbonyls and RuO₄), all four methods put the way from the gaseous precursor to the film too far uphill, by a mean 1.6 to 1.9 eV a molecule (47% to 57% of the mean size). Their spread doesn't show this error, and how it's shared among the steps is unknown.", "A random 162 steps were searched again on PET-MAD alone, about three times as hard and from another seed. In rev-vdW-DF2 its top was over 0.1 eV lower (about 14% of a typical barrier) in 24, and that much higher in 11. Only 10 of the lower ones were converged saddles that lead to the products, and those were at most 0.5 eV lower.", "As a test of the program alone, VASP made r²SCAN+rVV10 single points on the same structures for 1099 steps of smaller fragments without spin. Its barriers differed from our DFT code's by a mean 0.004 eV (0.6% of their mean size), and by at most 0.03."], "outcome": "The top is a saddle that was converged on DFT's forces, with a negative curvature along its mode. DFT relaxations from its two sides gave the structures before and after it. Those could stop at 0.05 eV/Å, so either may be a shelf and no true minimum.", "top_above_the_reactants_eV": {"rev-vdW-DF2": 0.34, "r²SCAN+rVV10": 0.37, "optB88-vdW": 0.34, "RPBE": 0.38, "range": "0.04 eV, 11% of their mean size (0.03 eV without RPBE)"}, "reaction_energy_eV": {"rev-vdW-DF2": -0.1, "r²SCAN+rVV10": -0.11, "optB88-vdW": -0.09, "RPBE": -0.13, "range": "0.04 eV, 37% of their mean size (0.02 eV without RPBE)", "signs": "agree"}, "rates": {"about": "By transition-state theory, at kT/h over the highest in free energy of the top and the two sides, with no tunnelling, diffusion or count of equivalent paths. Where two fragments meet, a constant is per site, and is to be multiplied by both coverages. The adsorbate's atoms vibrate harmonically on a rigid slab, with imaginary modes and those under 50 cm⁻¹ raised to that, which understates the entropy of what is loosely bound.", "°C": [200, 300, 400], "forward": {"rev-vdW-DF2_zero_point_change_to_the_top_eV": -0.03, "rev-vdW-DF2_prefactor_over_the_top_at_300_°C_per_s": "4.6e+12", "log10_rate_constant_per_s": {"rev-vdW-DF2": [9.4, 10.0, 10.4], "r²SCAN+rVV10": [9.1, 9.7, 10.2], "optB88-vdW": [9.3, 9.9, 10.4], "RPBE": [9.0, 9.6, 10.1], "range": [0.4, 0.4, 0.3], "range_without_RPBE": [0.3, 0.3, 0.2]}}, "backward": {"rev-vdW-DF2_zero_point_change_to_the_top_eV": 0.0, "rev-vdW-DF2_prefactor_over_the_top_at_300_°C_per_s": "9.1e+12", "log10_rate_constant_per_s": {"rev-vdW-DF2": [8.3, 9.2, 9.8], "r²SCAN+rVV10": [7.9, 8.8, 9.5], "optB88-vdW": [8.4, 9.2, 9.8], "RPBE": [7.6, 8.5, 9.2], "range": [0.8, 0.7, 0.6], "range_without_RPBE": [0.5, 0.4, 0.3]}}}, "in_rev-vdW-DF2": {"apart": {"Pt(CH2CHCH2)(CH2CHCH)*": "Pt to 3 Pt; C to 1 Pt (×4)", "Pt(CH2CHCH2)*": "Pt to 3 Pt; C to 1 Pt", "CH2CHCH*": "C to 2 Pt; C to 1 Pt (×2)"}, "along_the_path": {"before": {"eV_against_the_top_on_the_structures_mesh": -0.28, "parting_Pt1–C10_Å": 2.09, "bonded": "Pt to 3 Pt; C to 1 Pt (×4)"}, "top": {"eV_against_the_top_on_the_structures_mesh": 0.0, "parting_Pt1–C10_Å": 2.64, "bonded": "Pt to 3 Pt; C to 1 Pt (×3); C to 2 Pt"}, "after": {"eV_against_the_top_on_the_structures_mesh": -0.08, "parting_Pt1–C10_Å": 3.17, "bonded": "Pt to 3 Pt; C to 1 Pt (×3); C to 2 Pt"}}, "at_the_top": {"bonds_to_the_slab_Å": {"Pt1–Pt(s)": [2.63, 2.65, 2.66], "C7–Pt(s)": [2.1], "C10–Pt(s)": [2.01, 2.44], "C12–Pt(s)": [2.23], "C14–Pt(s)": [2.08]}, "own_bonds_Å": {"Pt1–C2": 2.12, "Pt1–C5": 2.16, "C2–C5": 1.42, "C5–C7": 1.49, "C10–C12": 1.43, "C12–C14": 1.48}, "bader_charge_e": 0.07, "bader_charges_e": {"Pt1": 0.09, "C2": -0.09, "C5": -0.04, "C7": -0.04, "C10": -0.17, "C12": -0.04, "C14": -0.05}, "work_function_eV": {"clean": 5.95, "with_it": 4.76}, "d_band_centre_of_the_bonded_atoms_when_clean_eV": -2.18, "largest_move_of_a_slab_atom_Å": 0.23, "wavenumbers_cm-1": "184i 59 83 103 125 130 159 181 217 329 345 404 445 449 519 547 584 714 732 735 773 867 876 918 926 965 998 1025 1053 1054 1124 1167 1191 1210 1337 1350 1390 1400 1445 2924 2938 2978 3000 3004 3014 3025 3026 3088", "structure_Å": "Pt1 0.00 0.00 2.04; C2 -1.07 0.15 3.86; H3 -0.49 -0.33 4.66; H4 -1.38 1.18 4.06; C5 -1.83 -0.66 2.97; H6 -1.74 -1.75 3.05; C7 -3.08 -0.18 2.31; H8 -3.93 -0.82 2.60; H9 -3.29 0.87 2.53; C10 2.56 0.60 1.80; H11 3.11 -0.20 2.32; C12 2.83 1.95 2.18; H13 3.62 2.11 2.93; C14 1.77 2.98 2.09; H15 0.81 2.65 2.53; H16 2.07 3.96 2.49; Pt(s) -0.93 1.41 0.00; Pt(s) 1.70 0.14 0.05; Pt(s) -0.59 -1.56 -0.03; Pt(s) -3.12 -0.33 0.21; Pt(s) 3.91 1.89 0.23; Pt(s) 1.35 3.10 0.06"}}, "run_times": ["a search for a fragment's poses with the learned potential PET-MAD (92 atoms): 879 s on 16 vCPUs (AMD EPYC).", "a search for a step's saddles with the learned potential PET-MAD (92 atoms): 667 s on 16 vCPUs (AMD EPYC).", "rev-vdW-DF2 search for a saddle and its ends in our DFT code, with the learned potential PET-MAD choosing the steps (92 atoms): 577 s on 16 vCPUs (AMD EPYC).", "rev-vdW-DF2 relaxation of a slab in our DFT code (76 atoms): 85 s on 16 vCPUs (Intel Xeon).", "rev-vdW-DF2 single point on a slab in our DFT code, with a search for lower electronic states, 3 runs (76 to 92 atoms): 26 to 753 s each on 16 vCPUs (AMD EPYC, Intel Xeon).", "r²SCAN+rVV10 single point on a slab in our DFT code, with a search for lower electronic states, 2 runs (76 to 92 atoms): 201 to 516 s each on 16 vCPUs (AMD EPYC, Intel Xeon).", "optB88-vdW single point on a slab in our DFT code, with a search for lower electronic states, 2 runs (76 to 92 atoms): 106 to 178 s each on 16 vCPUs (AMD EPYC, Intel Xeon).", "RPBE single point on a slab in our DFT code, with a search for lower electronic states, 2 runs (76 to 92 atoms): 88 to 204 s each on 16 vCPUs (Intel Xeon).", "searches for saddles and their ends with a learned potential, and not DFT (92 atoms): 7 s on one shared H100.", "rev-vdW-DF2 force constants of an adsorbate by finite differences in our DFT code, 3 runs (92 atoms): 786 to 2,750 s each on 16 vCPUs (AMD EPYC, Intel Xeon)."]}